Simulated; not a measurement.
{"molecule": "SeMe(vinyl)", "what": "The cross section and rate for the ionisation of methyl(vinyl)selenium by electrons, with its polarisability, in the gas", "formula": "C3H6Se", "ligands": {"Me": "methyl", "vinyl": "vinyl"}, "about": "Each species is calculated as one molecule in vacuum, in its lowest form found. Molecules are chosen to fill series, and some have never been made.", "series": ["The ions of MMe(vinyl), in the gas", "The ions of Se(vinyl)X, in the gas", "The ions of SeMeX, in the gas", "The ions of SeMe₂₋ₙ(vinyl)ₙ, in the gas"], "method": {"structure": "The lowest form found of the neutral, a singlet, from starts that the learned potential OrbMol-v2 proposed. It was relaxed in ωB97X-D3(BJ), in PySCF.", "cross_section": "The binary-encounter-Bethe (BEB) model of Kim and Rudd (Phys. Rev. A 50, 3954), a formula with no fitted constant, on the binding and kinetic energies of Hartree–Fock orbitals from PySCF 2.15.1. Those are in def2-TZVP. The level with the largest share (96%) of the orbital that ωB97X-D3(BJ)'s ion lacks is moved to ωB97M-V's vertical ionisation energy, as is any that lies above that, and the others keep Hartree–Fock's energies, which are often too deep. The rates depend strongly on those levels, so they're rougher than the peak. It's the total over all the ions that a collision gives, but leaves out excitation followed by autoionisation. Orbitals of like energies are listed together. Atoms beyond Ne have that basis uncontracted, and SBKJC core potentials, after Huo and Kim (Chem. Phys. Lett. 319, 576). Ionisation from those cores is left out.", "on_G₀W₀'s_levels": "The same sum, on ωB97X-D3(BJ)'s orbitals in that basis, with their binding energies from PySCF's G₀W₀ (density-fitted, by analytic continuation), and with no level moved. Each estimates a band of the photoelectron spectrum, without spin–orbit coupling, though beyond about 20 eV a real band often breaks up into satellites. Levels that DFT puts deeper than 40 eV only keep DFT's energies, and are marked so. A level's make-up is Löwdin's, in the free atoms' orbitals.", "dipole_and_polarisability": "ωB97M-V without its VV10 term, in PySCF, with all electrons in x2c-TZVPPall and diffuse functions. The polarisability is the electronic part alone, from the dipole in small static fields."}, "checks_against_measurements": ["On 13 measured peak cross sections of main-group molecules (etchants, CO2 and halides of Si, Ga, Ge and Sn), BEB on Hartree–Fock's levels is off by a mean of 1.54 Å² (20.6%), and it misses the limits that were set beforehand (20% in values, 50% in their differences, and 85% of those with the right sign). Its mean signed error is -9.8%, and its largest is 3.71 Å². Its differences between related molecules are 38% off, and 10 of the 11 that are clearly not zero have the right sign. On those 13, BEB on G₀W₀'s levels is off by 22.7%, and misses the limits too. On 7 more (alcohols, oxides of nitrogen and C2H2), which are too few to judge, the two are off by 12.5% and 20.6%, or 16.1% and 19.5% with a rough value for SiMe4.", "The rates, and the cross sections away from the peak, aren't checked.", "On 240 measured photoelectron bands up to 20 eV, of 50 small closed-shell molecules with no metal (matched in order), G₀W₀ is off by a mean of 0.24 eV (1.6%) and at most 1.0 eV, which passes the limit of 3% that was set beforehand. On 58 measured first bands of closed shells, many with heavy atoms, G₀W₀ is off by a mean of 0.15 eV (1.3%) and at most 0.5 eV, which passes the limit of 3% that was set beforehand. Radicals' aren't checked.", "On 16 measured polarisabilities (of hydrides, halides, three metallocenes and OsO4), ωB97M-V is off by a mean of 0.31 Å³ (3.6%), which passes the limit of 6% that was set beforehand, as do its trends. It had no case like this one, so this counts as unchecked."], "vertical_ionisation_energy_eV": {"ωB97M-V": 8.15, "PBE0-D3(BJ)": 8.07, "r²SCAN-D4": 8.03, "B2GP-PLYP-D3(BJ)": 8.15, "CCSD(T)": 8.26}, "Hartree–Fock_orbitals_[binding_eV,kinetic_eV,electrons]": [[8.3, 20.5, 2, "moved to the ionisation energy"], [11.6, 23.3, 4], [12.8, 27.7, 2], [15.2, 28.8, 2], [16.0, 25.2, 2], [16.4, 29.9, 2], [17.4, 26.1, 2], [20.4, 30.0, 2], [23.8, 26.7, 2], [27.0, 32.7, 2], [29.1, 32.4, 2], [306.1, 435.9, 6]], "BEB_cross_section_Å²": {"10 eV": 0.527, "12 eV": 1.14, "15 eV": 2.6, "20 eV": 5.17, "30 eV": 8.81, "50 eV": 11.6, "70 eV": 12.0, "100 eV": 11.4, "200 eV": 8.72, "500 eV": 4.98, "1000 eV": 2.99}, "its_peak": {"eV": 67, "Å²": 12.0}, "BEB_rate_coefficient_for_Maxwellian_electrons_m³_per_s": {"kT = 2 eV": {"value": 6.4e-16, "with_the_methods'_highest_and_lowest_ionisation_energies": [6e-16, 6.8e-16]}, "kT = 3 eV": {"value": 3.9e-15, "with_the_methods'_highest_and_lowest_ionisation_energies": [3.7e-15, 4.1e-15]}, "kT = 5 eV": {"value": 2.1e-14, "with_the_methods'_highest_and_lowest_ionisation_energies": [2e-14, 2.1e-14]}, "kT = 10 eV": {"value": 9.3e-14, "with_the_methods'_highest_and_lowest_ionisation_energies": [9.2e-14, 9.4e-14]}}, "on_G₀W₀'s_levels": {"G₀W₀_levels_[binding_eV,kinetic_eV,electrons,make-up]": [[8.2, 21.0, 2, "71% Se 4p, 26% C 2p"], [11.2, 24.8, 4, "52% C 2p, 36% Se 4p"], [12.2, 28.2, 2, "51% C 2p, 24% Se 4p"], [14.3, 29.3, 2, "59% C 2p, 34% H 1s"], [15.0, 25.3, 2, "58% C 2p, 33% H 1s"], [15.1, 31.2, 2, "66% C 2p, 24% H 1s"], [16.0, 25.2, 2, "61% C 2p, 24% H 1s"], [18.5, 31.5, 2, "33% C 2p, 29% H 1s"], [21.0, 28.1, 2, "27% C 2s, 24% Se 4s"], [23.6, 35.6, 2, "52% C 2s, 23% H 1s"], [25.0, 28.8, 2, "48% C 2s, 25% Se 4s"], [280.0, 435.5, 6, "99% C 1s", "DFT's"]], "BEB_cross_section_Å²": {"10 eV": 0.494, "12 eV": 1.19, "15 eV": 2.78, "20 eV": 5.74, "30 eV": 9.78, "50 eV": 12.7, "70 eV": 13.0, "100 eV": 12.3, "200 eV": 9.41, "500 eV": 5.35, "1000 eV": 3.2}, "its_peak": {"eV": 66, "Å²": 13.0}, "BEB_rate_coefficient_for_Maxwellian_electrons_m³_per_s": {"kT = 2 eV": 6.5e-16, "kT = 3 eV": 4.1e-15, "kT = 5 eV": 2.2e-14, "kT = 10 eV": 1e-13}, "agreement": "Its first level, at 8.21 eV, is 1% above ωB97M-V's vertical ionisation energy. Its peak is 9% above that on Hartree–Fock's levels, and its rate at kT = 3 eV is 6% above theirs."}, "in_ωB97M-V": {"dipole_moment_D": 1.01, "mean_polarisability_Å³": 10.1}, "atoms_in_ωB97X-D3(BJ)_Å": "Se 0.000 0.000 0.000; C -1.349 1.379 0.104; H -0.900 2.324 0.407; H -2.134 1.087 0.801; H -1.769 1.479 -0.896; C 0.126 0.767 2.788; C 0.571 0.004 1.798; H -0.652 1.510 2.655; H 0.541 0.662 3.784; H 1.355 -0.726 1.970", "run_times": ["ωB97X-D3(BJ) relaxations of a neutral species, with its vibrations, and its single points in four functionals and with spin–orbit coupling, and its ions at that structure, its Hartree–Fock orbitals and its dipole in small fields, in PySCF (10 atoms): 535 s on 4 vCPUs (Intel Xeon).", "ωB97X-D3(BJ) single points of a neutral and its cation, with the neutral's Hartree–Fock orbitals and G0W0 levels, in PySCF (10 atoms): 50 s on 4 vCPUs (AMD EPYC)."]}